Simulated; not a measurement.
{"formula": "ZrRuI6", "space_group": "P31m", "property": "lattice thermal conductivity", "of": {"temperature_K": 600}, "method": {"name": "the phonons' Boltzmann equation with three-phonon, four-phonon and isotope scattering, and wave-like tunnelling between branches, on forces from r²SCAN+rVV10", "program": "The DFT code, phono3py 4.13 and FourPhonon 1.3, with our own scripts for the force constants", "known_error": "In our test of r²SCAN+rVV10 near 300 K on 14 crystals of layers or chains, and none of molecules, it was typically a factor of 1.4 from the measured value, and mostly too high."}, "notes": ["The crystal is taken as perfectly ordered, and any mixing of its elements on one kind of site, as in a solid solution, would usually lower the conductivity, and greatly if their masses differ widely.", "The conductivity is a mean over directions, for the perfect lattice as it is at 0 K, whether or not that survives to this temperature.", "The force constants were fitted to the forces in 170 randomly displaced supercells, with Born charges found by perturbation theory with r²SCAN.", "Across weak bonds the value is the least sure: in three layered crystals, other random supercells moved it by 11 to 24%, and the ratio of the best direction to the worst by up to 37%.", "The strongest bonds set the cubic forces' share, which says little of a loosely held atom.", "The carriers' medians are weighted by the heat that each mode carries, and that of the free path needn't be the product of the other two. These medians follow whichever modes still carry the heat, so more scattering can raise them.", "The carriers' speed along a direction is only its part that way, and the figures that name no direction are of the mean.", "Branches are counted from the lowest at each wavevector.", "The phonons' mesh has 1,331 wavevectors, and a listed mode's share of the heat is that of all its equivalent wavevectors together. The modes nearest Γ also stand for the longer waves that the mesh misses, so their shares, and those of the lowest frequencies, depend on the mesh. The four-phonon rates are sampled at random, so the lifetime and share of a mode that is scattered mostly that way can be far off.", "Tunnelling between branches is in the conductivity, and is left out of the shares of the heat and of the medians.", "An element's sites are numbered in the order in which the structure lists them.", "Wavevectors q are in the reciprocal axes of the conventional cell.", "The values leave out spin–orbit coupling.", "The remaining notes are on the crystal's structure and ground state.", "The gap of a halide in r²SCAN+rVV10 is typically 25 to 35% too narrow, by our tests."], "caution": "Some of these results are doubtful; see the notes after them.", "structure": {"cell": {"a": 7.156, "c": 6.488}, "sites": [["Zr", "1a", 0, 0, 0], ["Ru", "1a", 0, 0, 0.4599], ["I", "3c", 0.3083, 0, 0.7101], ["I", "3c", 0.6742, 0, 0.2412]], "relaxed_in": "r²SCAN+rVV10", "starting_structure": "a guess, made by putting other elements into another crystal's structure, and relaxing or resizing it with learned potentials"}, "values": {"conductivity_W_per_m_K": 0.64, "conductivity_by_axis_W_per_m_K": {"a": 0.25, "b": 0.25, "c": 1.4}, "isotopically_pure_conductivity_W_per_m_K": 0.64, "conductivity_in_100_nm_grains_W_per_m_K": 0.56, "conductivity_by_axis_within_one_100_nm_grain_W_per_m_K": {"a": 0.22, "b": 0.22, "c": 1.2}, "frequency_below_which_heat_is_carried_in_100_nm_grains_cm-1": {"50%": 35, "90%": 77}, "percent_of_heat_by_the_lowest_three_branches_in_100_nm_grains": 50, "lattice_thermal_diffusivity_mm2_per_s": 0.56, "isochoric_heat_capacity_MJ_per_m3_K": 1.14, "heat_carriers": {"median_free_path_nm": 9.6, "median_speed_km_per_s": 1.5, "median_lifetime_ps": 5.4, "percent_of_heat_capacity_that_carries_half_the_heat": 2.1}, "heat_carriers_along_the_best_direction": {"median_speed_km_per_s": 1.5, "median_lifetime_ps": 4.8, "percent_of_heat_capacity_that_carries_half_the_heat": 1.8}, "heat_carriers_along_the_worst_direction": {"median_speed_km_per_s": 0.83, "median_lifetime_ps": 8.7, "percent_of_heat_capacity_that_carries_half_the_heat": 0.57}, "frequency_below_which_heat_is_carried_cm-1": {"50%": 30, "90%": 73}, "percent_of_heat_by_frequency_cm-1": {"0 to 20": 33, "20 to 40": 25, "40 to 60": 28, "60 to 80": 7, "80 to 100": 1, "100 to 120": 2, "120 to 140": 0, "over 140": 5}, "percent_of_heat_by_branch": {"1": 13, "2": 19, "3": 23, "4": 19, "5": 5, "6": 7, "7 to 24": 14}, "modes_that_carry_the_most_heat": [{"branch": 3, "at": "q = (1/11, 0, 1/11)", "equivalent_wavevectors": 12, "frequency_cm-1": 16, "speed_km_per_s": 2.7, "lifetime_ps": 26, "percent_of_heat": 6.8}, {"branch": 3, "at": "q = (0, 0, 1/11)", "equivalent_wavevectors": 2, "frequency_cm-1": 15, "speed_km_per_s": 3.1, "lifetime_ps": 53, "percent_of_heat": 3.6}, {"branch": 3, "at": "q = (1/11, 0, 0)", "equivalent_wavevectors": 6, "frequency_cm-1": 10, "speed_km_per_s": 2.0, "lifetime_ps": 22, "percent_of_heat": 1.7}, {"branch": 2, "at": "q = (1/11, 0, 1/11)", "equivalent_wavevectors": 12, "frequency_cm-1": 10, "speed_km_per_s": 1.5, "lifetime_ps": 15, "percent_of_heat": 1.2}, {"branch": 3, "at": "q = (1/11, 0, 2/11)", "equivalent_wavevectors": 12, "frequency_cm-1": 29, "speed_km_per_s": 2.8, "lifetime_ps": 5.0, "percent_of_heat": 1.1}, {"branch": 2, "at": "q = (1/11, 0, 0)", "equivalent_wavevectors": 6, "frequency_cm-1": 6, "speed_km_per_s": 1.3, "lifetime_ps": 31, "percent_of_heat": 1.0}, {"branch": 3, "at": "q = (2/11, −1/11, 1/11)", "equivalent_wavevectors": 6, "frequency_cm-1": 19, "speed_km_per_s": 2.1, "lifetime_ps": 14, "percent_of_heat": 0.9}, {"branch": 3, "at": "q = (2/11, 0, 1/11)", "equivalent_wavevectors": 12, "frequency_cm-1": 21, "speed_km_per_s": 1.7, "lifetime_ps": 10, "percent_of_heat": 0.9}], "heat_capacity_weighted_anharmonic_linewidth_percent_of_frequency": 4.8, "that_linewidth_without_four_phonon_scattering_percent": 3.0, "cubic_forces_at_classical_thermal_displacements_percent_of_harmonic": 28, "four_phonon_percent_of_heat_carrying_phonons_scattering": 29, "tunnelling_percent_of_conductivity": 10}, "ground_state": {"method": "r²SCAN+rVV10", "program": "dft", "energy_above_hull_meV_per_atom": 0, "magnetic_order": "none"}, "notes_on_the_results": {"notes": ["The conductivity would be 49% higher without four-phonon scattering, and 1% lower in the relaxation-time approximation.", "Our own correction for the longest sound waves, which phono3py's mesh samples poorly, gives 7% of the conductivity.", "The grains' walls are taken to scatter every phonon. The conductivity in grains includes 0.07 W/(m K) of tunnelling, which was calculated again with the walls' scattering added to the modes' widths. The values by axis within one grain include tunnelling.", "Tunnelling isn't calculated again for the mean values without four-phonon scattering and with one isotope of each element, but is held at 0.07 W/(m K).", "By the fitted force constants, the lowest optical mode at Γ is 37 cm⁻¹, moving the atoms mostly perpendicular to c, with 100% of its kinetic energy on I (57% on I1 and 43% on I2); and the lowest mode of the waves that double the cell, at M, is 19 cm⁻¹, moving the atoms mostly along c, with 79% of its kinetic energy on I (40% on I1 and 39% on I2) and 11% on Ru. Under 40 cm⁻¹ the fit can be off by tens of cm⁻¹, and can hide a weak instability. A mode can be low because its atoms are heavy, so these shares needn't show which atom is held most loosely.", "At 600 K its phonons are strongly damped. Heat then also shifts their frequencies, which is left out, and can change the value by a third or more.", "A separate calculation of its harmonic spectrum, by frozen waves, found no imaginary mode at its own wavevectors."]}, "run_times": {"this_property": ["Drawing of randomly displaced supercells: 2 s on 4 vCPUs (AMD EPYC).", "r²SCAN+rVV10 single point, 168 runs: from 7 s (40 atoms, 4 k-points) to 43 s (32 atoms, 12 k-points) on 16 vCPUs, summing to 48 min.", "r²SCAN+rVV10 single point, 6 runs (24 atoms, 2×2×2 k-mesh): 25 to 40 s each on 4 vCPUs (Intel Xeon), summing to 3.0 min.", "r²SCAN DFPT permittivity and Born charges with their ground state (8 atoms, 96 k-points, further k-points of its own for the field's response): 18 s on 16 vCPUs (AMD EPYC).", "phono3py and FourPhonon, phonon Boltzmann transport with three-phonon scattering and randomly sampled four-phonon processes, after a fit of force constants to given forces (8 atoms, 1,331 three-phonon q-points): 4.0 min on 16 vCPUs (Intel Xeon).", "Together these used 14 vCPU-hours."]}}